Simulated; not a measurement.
{"formula": "CsLaNb2O7", "space_group": "P4/mmm", "property": "elastic stiffness", "method": {"name": "r²SCAN, from the stresses under strains of about 1% with the atoms relaxed, at 0 K", "program": "dft", "known_error": "In our tests of r²SCAN on semiconductors and insulators without moments, the bulk modulus was typically 6% from the measured one (167 crystals), and the shear modulus 4%, mostly too high (57)."}, "notes": ["The constants are the independent ones, in Voigt's notation, with x along a and y in the plane of a and b.", "The first three moduli are a polycrystal's, as Hill's means of Reuss's and Voigt's bounds, and they give the sound speeds and the Debye temperature. The hydrostatic bulk modulus is a single crystal's, in the limit of zero pressure. The minimum conductivity is Cahill's estimate of what vibrations alone would carry in the same solid fully disordered, at high temperature, and isn't the crystal's.", "An elastically stable crystal can still have unstable vibrations.", "The remaining notes are on the crystal's structure and ground state.", "The gap in r²SCAN is typically 20 to 30% too narrow, by our tests."], "caution": "Some of these results are doubtful; see the notes after them.", "values": {"bulk_modulus_GPa": 82.8, "shear_modulus_GPa": 46.3, "young_modulus_GPa": 117, "poisson_ratio": 0.26, "elastically_stable": true, "elastic_constants_GPa": {"C11": 239, "C12": 17.0, "C13": 48.6, "C33": 92.3, "C44": 26.8, "C66": 61.5}, "density_g_per_cm3": 5.47, "hydrostatic_bulk_modulus_GPa": 76.7, "bulk_modulus_bounds_GPa": [76.7, 88.9], "shear_modulus_bounds_GPa": [39.0, 53.5], "universal_anisotropy_index": 2.0, "bulk_over_shear_modulus": 1.79, "young_moduli_along_x_y_z_GPa": [214, 214, 73.9], "linear_compressibilities_along_x_y_z_per_TPa": [2.31, 2.31, 8.41], "longitudinal_sound_speed_km_per_s": 5.14, "transverse_sound_speed_km_per_s": 2.91, "mean_sound_speed_km_per_s": 3.23, "debye_temperature_K": 384, "minimum_lattice_thermal_conductivity_W_per_m_K": 0.97}, "structure": {"cell": {"a": 3.902, "c": 11.356}, "sites": [["Cs", "1a", 0, 0, 0], ["La", "1b", 0, 0, 0.5], ["Nb", "2h", 0.5, 0.5, 0.3002], ["O", "1d", 0.5, 0.5, 0.5], ["O", "2h", 0.5, 0.5, 0.1441], ["O", "4i", 0, 0.5, 0.3372]], "relaxed_in": "r²SCAN", "starting_structure": "a measured one from the Crystallography Open Database"}, "ground_state": {"method": "r²SCAN", "program": "dft", "energy_above_hull_meV_per_atom": 10, "magnetic_order": "none"}, "notes_on_the_results": {"notes": ["The crystal is so anisotropic that its polycrystal's shear modulus, and what follows from that, is only a rough guide."]}, "run_times": {"this_property": ["r²SCAN relaxation in a fixed cell for the elastic constants, 4 runs (11 atoms, 128 k-points, 5 steps): 13 to 17 s each on 16 vCPUs (AMD EPYC), summing to 60 s.", "r²SCAN relaxation in a fixed cell for the elastic constants (11 atoms, 128 k-points, 1 step): 10 s on 4 vCPUs (AMD EPYC).", "Together these used 17 vCPU-minutes."]}}